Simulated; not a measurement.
{"formula": "YAuAl", "space_group": "P-6m2", "property": "plasma frequency and Fermi velocity", "method": {"name": "r²SCAN", "program": "The DFT code and BoltzTraP2 26.3.1", "known_error": "In our tests on 28 metals, its plasma frequencies missed the measured ones by 13% in the median and were mostly too high, most of all in the magnets Fe and FeSn, at 1.7 and 2.6 times the measured."}, "notes": ["BoltzTraP2 interpolated the bands from 135 irreducible k-points. The sums over the Fermi surface are at 300 K, without spin–orbit coupling. The plasma frequency is Drude's, unscreened. All electrons are taken to have one mean free path λ, which isn't calculated. Correlations that make electrons heavier are left out."], "caution": "The crystal's structure or ground state is in some doubt; see the notes after the results.", "structure": {"cell": {"a": 4.512, "c": 7.201}, "sites": [["Y", "1a", 0, 0, 0], ["Y", "1b", 0, 0, 0.5], ["Au", "2h", "1/3", "2/3", 0.2439], ["Al", "2i", "2/3", "1/3", 0.2755]], "relaxed_in": "r²SCAN", "starting_structure": "a calculated one from the Alexandria database"}, "values": {"plasma_frequency_eV": 3.77, "rms_fermi_velocity_1e5_m_per_s": 5.81, "resistivity_times_mean_free_path_1e-16_ohm_m2": 21.4, "lowest_plasma_frequency_eV": 3.61, "highest_plasma_frequency_eV": 4.08, "resistivity_times_mean_free_path_along_best_axis_1e-16_ohm_m2": 17.1, "resistivity_times_mean_free_path_along_worst_axis_1e-16_ohm_m2": 24.5}, "ground_state": {"method": "r²SCAN", "program": "dft", "energy_above_hull_meV_per_atom": 38, "magnetic_order": "none"}, "notes_on_the_results": {"notes": ["The plasma frequency is 3.61 eV in the ab plane and 4.08 along c, with a root mean square of 3.77. On their own k-mesh, these sums have 0.34 states per eV and atom at the Fermi level.", "The resistivity times λ is 24.5 × 10⁻¹⁶ Ω m² in the ab plane and 17.1 along c, with a harmonic mean of 21.4.", "The remaining notes are on the crystal's structure and ground state.", "The crystal lies 38 meV per atom above another structure of this formula, one from the Materials Project in space group Pnma."]}, "run_times": {"this_property": ["r²SCAN single point with band energies, 2 runs (6 atoms, 486 k-points): 21 s (bands at 56 k-points) and 25 s (bands at 135 k-points) on 4 vCPUs (Intel Xeon).", "r²SCAN single point with band energies (6 atoms, 486 k-points, bands at 320 k-points): 12 s on 16 vCPUs (Intel Xeon).", "BoltzTraP2, band interpolation and Boltzmann transport, 2 runs (6 atoms, 6 bands): 6 s (56 irreducible k-points) and 7 s (135 irreducible k-points) on 4 vCPUs (Intel Xeon).", "Together these used 7.1 vCPU-minutes."]}}